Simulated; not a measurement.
{"formula": "Fe2BiO", "space_group": "I4_1/amd", "property": "magnetic ground state among collinear orders", "method": {"name": "r²SCAN", "program": "dft", "known_error": "On metals of V to Ni other than oxides and halides in our tests, it told rightly whether a magnet has a net moment or is an antiferromagnet in 82 of 96, made strong magnets' net moments 14% too large on average, and gave moments to 13 of 22 that have no magnetic order. Its competing phases and elements may have used one too. Put on one zero, their energies agreed within 0.13 meV per atom in nine of ten, but about one magnetic run in fifty ended in another state."}, "notes": ["The moments are spins alone, and a site's is that within a sphere whose radius is about 0.4 of its atom's shortest bond.", "The values with spin–orbit coupling rest on a further run, with no atom moved and the spins started along c. All the others leave it out.", "r²SCAN can give a metal moments that are too large, or that the real one lacks, and can choose the wrong order."], "caution": "Some of these results are doubtful; see the notes after them.", "values": {"magnetic_order": "antiferromagnetic", "kind_of_order_is_decided_in_this_method": true, "net_moment_μB_per_formula_unit": 0.0, "site_moments_μB": {"Fe": [2.88, -2.88]}, "with_spin_orbit": {"sizes_of_spin_moments_μB": {"Fe": 2.88}}, "without_it_on_the_same_k_points": {"sizes_of_spin_moments_μB": {"Fe": 2.88}}, "list_of_orders": [{"order": "the ground state's order (spins opposed in none of the Fe–Fe pairs at 2.49 Å and all at 3.38 Å)", "energy_meV_per_magnetic_atom": -87}, {"order": "spins opposed in half of the Fe–Fe pairs at 2.49 Å and 3/4 at 3.38 Å", "energy_meV_per_magnetic_atom": -16.7}, {"order": "parallel spins", "energy_meV_per_magnetic_atom": 0}, {"order": "spins opposed in half of the Fe–Fe pairs at 2.49 Å and half at 3.38 Å", "energy_meV_per_magnetic_atom": 0.0}, {"order": "spins opposed in all of the Fe–Fe pairs at 2.49 Å and half at 3.38 Å", "energy_meV_per_magnetic_atom": 48}]}, "structure": {"origin_choice": 2, "cell": {"a": 4.951, "c": 11.571}, "sites": [["Fe", "8c", 0, 0, 0], ["Bi", "4b", 0, 0.25, 0.375], ["O", "4a", 0, 0.75, 0.125]], "relaxed_in": "r²SCAN", "starting_structure": "a calculated one from the Alexandria database"}, "ground_state": {"method": "r²SCAN", "program": "dft", "energy_above_hull_meV_per_atom": 403}, "notes_on_the_results": {"notes": ["By their coarse meshes of k-points, the list's energies can be several meV off.", "Spins are parallel out to 2.48 Å, and opposed in all of the Fe–Fe pairs at 3.38 Å and in all at 4.87 Å. The spins form alternating (001) layers, 2.9 Å apart.", "This is the lowest state found from 14 collinear starts. The list's distances and energies, per Fe, are from rougher runs with fewer k-points, on the structure relaxed from parallel spins. With the two compared states relaxed and with the full k-points, this state lies 88 meV per Fe below parallel spins. The list leaves out further states, from +26 up."]}}